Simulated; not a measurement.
{"formula": "HfCoNi2", "space_group": "P4/mmm", "property": "plasma frequency and Fermi velocity", "method": {"name": "r²SCAN", "program": "The DFT code and BoltzTraP2 26.3.1", "known_error": "In our tests on 28 metals, its plasma frequencies missed the measured ones by 13% in the median and were mostly too high, most of all in the magnets Fe and FeSn, at 1.7 and 2.6 times the measured."}, "notes": ["BoltzTraP2 interpolated the bands from 360 irreducible k-points. The sums over the Fermi surface are at 300 K, without spin–orbit coupling. The plasma frequency is Drude's, unscreened. All electrons are taken to have one mean free path λ, which isn't calculated. Correlations that make electrons heavier are left out.", "These are the figures of the magnetic order that is given, and can change much with that order.", "The remaining notes are on the crystal's structure and ground state.", "r²SCAN puts the magnetic metals Cr, Fe and Co too low in energy beside many of their compounds, so one that has been made can seem unstable, most of all where that element is among its competing phases.", "r²SCAN can give a metal moments that are too large, or that the real one lacks, and can choose the wrong order."], "structure": {"cell": {"a": 3.655, "c": 3.766}, "sites": [["Hf", "1a", 0, 0, 0], ["Co", "1c", 0.5, 0.5, 0], ["Ni", "2e", 0, 0.5, 0.5]], "relaxed_in": "r²SCAN", "starting_structure": "a calculated one from the Alexandria database"}, "values": {"plasma_frequency_eV": 3.42, "rms_fermi_velocity_1e5_m_per_s": 3.19, "resistivity_times_mean_free_path_1e-16_ohm_m2": 20.2, "lowest_plasma_frequency_eV": 3.3, "highest_plasma_frequency_eV": 3.64, "resistivity_times_mean_free_path_along_best_axis_1e-16_ohm_m2": 14.9, "resistivity_times_mean_free_path_along_worst_axis_1e-16_ohm_m2": 24.5, "spin_polarisation_of_current_percent": -12}, "ground_state": {"method": "r²SCAN", "program": "dft", "energy_above_hull_meV_per_atom": 85, "magnetic_order": "ferromagnetic"}, "notes_on_the_results": {"notes": ["The plasma frequency is 3.30 eV in the ab plane and 3.64 along c, with a root mean square of 3.42.", "The resistivity times λ is 24.5 × 10⁻¹⁶ Ω m² in the ab plane and 14.9 along c, with a harmonic mean of 20.2.", "The mean plasma frequency is 2.27 eV for the majority spin and 2.56 eV for the minority spin, which add in squares. In these sums the two spins have 0.03 and 0.52 states per eV and atom, with root-mean-square velocities of 9.16 and 2.46 × 10⁵ m/s. With one relaxation time, the current's spin polarisation is 12%, in favour of the minority spin."]}, "run_times": {"this_property": ["r²SCAN single point with band energies (4 atoms, 3,888 k-points, bands at 144 k-points, spin-polarised): 31 s on 4 vCPUs (AMD EPYC).", "r²SCAN single point with band energies, 2 runs (4 atoms, 3,888 k-points, spin-polarised): 14 s (bands at 360 k-points) and 14 s (bands at 320 k-points) on 16 vCPUs (AMD EPYC).", "BoltzTraP2, band interpolation and Boltzmann transport, 2 runs (4 atoms): 10 s (6 bands, 144 irreducible k-points) and 14 s (8 bands, 360 irreducible k-points) on 4 vCPUs (AMD EPYC).", "Together these used 11 vCPU-minutes."]}}